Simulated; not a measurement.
{"material": "amorphous Zn₄₄In₃₀Ga₁₅Al₁₁ oxide", "family": "amorphous oxide semiconductors", "design": {"base": "Zn", "second": "In", "second_percent": 30, "third": "Al", "third_percent": 11, "fourth": "Ga", "fourth_percent": 15}, "nominal_atomic_percent": {"Al": 4.82, "Ga": 6.58, "In": 13.16, "O": 56.14, "Zn": 19.3}, "method": "One cell of this glass, which learned potentials quenched from the melt and DFT then relaxed. One cell's values scatter about the glass's. Springs kept the hot anions from pairing. So fast a quench leaves more disorder than a real glass has, and the composition may really crystallise or unmix. VASP then calculated the cells in r²SCAN+rVV10 at one k-point, without spin. A cell counts as relaxed if no force is over 0.15 eV/Å. A learned potential proposes how the ions follow a strain or a field, and directions in which it slides are pinned. That can leave one cell's modulus a fifth too high. The moduli are Voigt's averages, an upper bound. Neighbours are counted within 1.32 times the cation's usual distance to its three nearest anions, and their means are over the cations. The mean bond length averages each kind of bond's median. The formation energy is from the elements' crystals and molecules, whose runs had their own cutoff and k-meshes, with no correction. The electrons' responses are plain r²SCAN's. ε∞ is from our DFT code, by perturbation theory on a 3×3×3 mesh, with the cells as VASP had relaxed them. The ions' part of κ is VASP's, with Born charges from a finite field at one k-point. The spectrum is VASP's, of independent electrons on a 3×3×3 mesh, with the empty bands raised by HSE06's shift. Tauc's line is fitted where α is 30,000 to 200,000 per cm, and no gap is given where it ends well below the cells' lowest transitions. The index is at 633 nm, from our DFT code's ε∞, with that spectrum's dispersion.", "check_against_measurements": {"summary": "Against measurements on dense films and bulk glasses of oxides and oxynitrides, this method's mean error, and its root-mean-square error in a change, were: density 1% low and 5% (45 cases); Young's modulus 18% low and 21% (29 cases); index 1% high and 3% (34 cases); dielectric constant κ 3% low and 37% (76 cases); Tauc gap 13% low and 23% (31 cases, and 1 with no value). Over amorphous materials of all sorts, they were 1% high and 2% for 50 bond lengths, and 1% high and 13% for 53 coordination numbers. No formation energy or thermal conductivity was compared. Those cases had ε∞ from VASP's finite field at one k-point, so the index and κ with our DFT code's ε∞ haven't been compared with measurements.", "properties": {"density": {"bar": "met", "least_change_taken_as_resolved": "12%"}, "Young's modulus": {"bar": "missed, with an error in a change of 21% (23% among films), against a bar of 11% and 64% for predicting no change", "least_change_taken_as_resolved": "26%"}, "refractive index": {"bar": "missed, with an error in a change of 4.1% among films, against a bar of 3.5% and 19% for predicting no change", "least_change_taken_as_resolved": "7%"}, "dielectric constant κ": {"bar": "missed, with an error in a change of 37% (45% among films), against a bar of 15% and 90% for predicting no change", "least_change_taken_as_resolved": "57%"}, "mean bond length": {"bar": "missed, with an error in a change of 2.7% among films, against a bar of 2% and 22% for predicting no change", "least_change_taken_as_resolved": "4%"}, "mean coordination number": {"bar": "missed, with an error in a change of 13% (15% among films), against a bar of 10% and 69% for predicting no change", "least_change_taken_as_resolved": "17%"}}}, "atoms_in_the_cell": {"Al": 5, "Ga": 7, "In": 12, "O": 55, "Zn": 19}, "density_g_per_cm3": 5.773, "youngs_modulus_gpa": 101.346, "mean_coordination": 4.721, "mean_bond_length_angstrom": 2.008, "formation_energy_ev_per_atom": -1.916, "static_dielectric_constant": 17.316, "refractive_index": 2.061, "bulk_modulus_gpa": 97.286, "shear_modulus_gpa": 38.204, "electronic_dielectric_constant": 4.055, "hse06_gap_between_levels_at_gamma_ev": 2.544, "failures": [], "structure_from_the_learned_potential": {"cubic_cell_side_angstrom": 10.622, "positions_angstrom": {"Al": [[7.41, 10.503, 3.474], [7.385, 7.5, 5.766], [10.168, 1.229, 7.566], [0.194, 10.088, 2.703], [6.193, 5.681, 3.262]], "Ga": [[3.601, 3.919, 8.234], [6.41, 2.829, 6.992], [8.725, 2.456, 9.856], [1.408, 5.58, 7.003], [0.395, 7.962, 10.474], [4.64, 8.214, 7.096], [8.717, 2.119, 4.871]], "In": [[8.737, 5.845, 0.991], [9.951, 7.635, 7.362], [2.289, 8.23, 4.878], [5.749, 1.185, 1.203], [6.19, 4.27, 9.826], [0.615, 4.387, 9.84], [9.018, 8.044, 3.392], [3.29, 3.857, 1.603], [4.735, 5.205, 5.64], [6.357, 8.267, 0.912], [3.883, 1.12, 6.448], [8.996, 4.525, 7.217]], "O": [[4.162, 7.361, 5.541], [0.471, 9.148, 1.252], [2.838, 4.602, 6.217], [9.131, 7.799, 5.469], [5.53, 7.16, 2.609], [7.031, 2.597, 0.293], [9.901, 6.183, 2.946], [7.649, 0.642, 5.067], [9.093, 10.174, 2.98], [2.998, 2.225, 7.988], [6.781, 9.154, 9.621], [5.061, 2.752, 5.607], [3.811, 9.819, 7.533], [1.989, 8.096, 9.551], [0.169, 6.201, 0.387], [8.315, 7.844, 1.421], [1.341, 7.413, 6.621], [5.338, 4.334, 7.648], [7.971, 6.515, 7.314], [7.011, 6.092, 10.291], [0.17, 4.588, 5.837], [0.728, 10.561, 7.289], [2.241, 7.125, 3.208], [10.227, 2.701, 8.608], [9.464, 3.796, 0.453], [7.104, 8.753, 4.276], [0.746, 9.506, 4.255], [4.108, 2.035, 2.347], [2.909, 5.738, 0.89], [7.811, 3.424, 5.858], [4.811, 4.587, 3.491], [4.268, 3.587, 10.131], [1.657, 2.971, 0.402], [1.106, 0.919, 2.336], [10.456, 5.643, 8.208], [1.545, 4.074, 3.059], [6.593, 6.081, 4.958], [6.921, 1.725, 2.95], [6.199, 10.003, 2.188], [1.931, 0.176, 9.955], [4.785, 7.028, 8.463], [4.284, 8.192, 0.508], [9.773, 8.491, 9.22], [4.502, 0.52, 10.355], [10.195, 1.788, 5.883], [5.861, 1.08, 7.466], [9.478, 2.968, 3.379], [2.311, 5.155, 8.696], [3.701, 9.842, 4.248], [8.644, 0.454, 7.975], [7.376, 4.894, 2.304], [7.65, 3.398, 8.511], [6.464, 8.657, 6.833], [2.388, 1.603, 5.014], [9.211, 0.855, 0.073]], "Zn": [[8.026, 3.092, 2.017], [5.207, 8.73, 3.834], [3.166, 9.589, 0.095], [10.096, 4.725, 4.081], [0.851, 0.405, 5.402], [6.774, 7.265, 8.707], [5.422, 2.69, 3.762], [2.913, 0.748, 3.285], [5.471, 10.409, 8.884], [1.81, 3.47, 4.962], [1.148, 5.98, 2.176], [3.361, 6.694, 9.782], [3.676, 7.138, 2.026], [8.569, 9.972, 9.604], [2.99, 1.809, 9.905], [1.932, 9.59, 8.313], [0.406, 0.481, 0.316], [0.44, 2.751, 2.063], [7.315, 10.444, 6.745]]}}, "structure_relaxed_by_dft": {"cubic_cell_side_angstrom": 10.585, "positions_angstrom": {"Al": [[7.406, 10.466, 3.469], [7.383, 7.498, 5.744], [10.121, 1.192, 7.572], [0.228, 10.057, 2.654], [6.201, 5.664, 3.249]], "Ga": [[3.556, 3.877, 8.134], [6.386, 2.818, 6.942], [8.666, 2.409, 9.767], [1.386, 5.576, 6.994], [0.387, 7.924, 10.44], [4.631, 8.17, 7.088], [8.686, 2.117, 4.844]], "In": [[8.702, 5.838, 0.978], [9.967, 7.726, 7.344], [2.308, 8.217, 4.878], [5.73, 1.159, 1.198], [6.149, 4.265, 9.758], [0.586, 4.346, 9.796], [9.034, 8.033, 3.383], [3.275, 3.82, 1.582], [4.723, 5.193, 5.601], [6.319, 8.234, 0.918], [3.898, 1.055, 6.338], [8.912, 4.612, 7.137]], "O": [[4.182, 7.339, 5.501], [0.554, 9.075, 1.264], [2.833, 4.593, 6.206], [9.142, 7.79, 5.458], [5.532, 7.152, 2.621], [6.961, 2.558, 0.226], [9.867, 6.167, 2.93], [7.624, 0.632, 5.075], [9.095, 10.161, 2.969], [2.995, 2.161, 7.895], [6.733, 9.148, 9.611], [5.034, 2.725, 5.556], [3.787, 9.773, 7.514], [1.968, 8.043, 9.487], [0.172, 6.154, 0.384], [8.294, 7.842, 1.419], [1.376, 7.414, 6.61], [5.315, 4.319, 7.602], [7.94, 6.543, 7.287], [6.95, 6.087, 10.277], [0.159, 4.584, 5.815], [0.545, 10.337, 7.235], [2.267, 7.066, 3.246], [10.267, 2.62, 8.64], [9.377, 3.793, 0.415], [7.118, 8.724, 4.27], [0.773, 9.458, 4.208], [4.118, 2.031, 2.343], [2.903, 5.702, 0.894], [7.769, 3.444, 5.791], [4.805, 4.584, 3.469], [4.227, 3.556, 10.075], [1.622, 2.92, 0.405], [1.152, 0.913, 2.302], [10.394, 5.659, 8.177], [1.567, 4.069, 3.065], [6.606, 6.067, 4.943], [6.951, 1.715, 2.927], [6.171, 9.962, 2.211], [1.886, 0.176, 9.844], [4.777, 6.965, 8.437], [4.244, 8.165, 0.516], [9.672, 8.451, 9.234], [4.44, 0.487, 10.357], [10.145, 1.777, 5.9], [5.829, 1.079, 7.445], [9.471, 2.946, 3.354], [2.283, 5.11, 8.677], [3.748, 9.891, 4.373], [8.556, 0.553, 8.075], [7.356, 4.852, 2.277], [7.649, 3.43, 8.44], [6.45, 8.649, 6.814], [2.325, 1.584, 5.007], [9.172, 0.878, 0.174]], "Zn": [[8.038, 3.057, 1.938], [5.204, 8.702, 3.878], [3.076, 9.534, 0.098], [10.061, 4.708, 4.056], [0.796, 0.377, 5.378], [6.769, 7.269, 8.693], [5.465, 2.706, 3.724], [2.921, 0.767, 3.289], [5.401, 10.386, 8.863], [1.782, 3.446, 4.975], [1.156, 5.971, 2.171], [3.346, 6.647, 9.75], [3.68, 7.09, 2.033], [8.526, 9.949, 9.687], [3.0, 1.791, 9.827], [1.918, 9.539, 8.239], [0.443, 0.663, 0.28], [0.461, 2.743, 2.105], [7.306, 10.427, 6.776]]}}, "run_times": ["r²SCAN response to a field in our DFT code, 4 runs (98 atoms): 25 to 32 s each on one H100."]}